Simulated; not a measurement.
{"formula": "Ti2Mn2Fe2GeSi", "space_group": "P-4m2", "property": "plasma frequency and Fermi velocity", "method": {"name": "r²SCAN", "program": "The DFT code and BoltzTraP2 26.3.1", "known_error": "In our tests on 28 metals, its plasma frequencies missed the measured ones by 13% in the median and were mostly too high, most of all in the magnets Fe and FeSn, at 1.7 and 2.6 times the measured."}, "notes": ["BoltzTraP2 interpolated the bands from 450 irreducible k-points. The sums over the Fermi surface are at 300 K, without spin–orbit coupling. The plasma frequency is Drude's, unscreened. All electrons are taken to have one mean free path λ, which isn't calculated. Correlations that make electrons heavier are left out.", "These are the figures of the magnetic order that is given, and can change much with that order.", "The remaining notes are on the crystal's structure and ground state.", "r²SCAN puts the magnetic metals Cr, Fe and Co too low in energy beside many of their compounds, so one that has been made can seem unstable, most of all where that element is among its competing phases.", "r²SCAN can give a metal moments that are too large, or that the real one lacks, and can choose the wrong order."], "caution": "The crystal's structure or ground state is in some doubt; see the notes after the results.", "structure": {"cell": {"a": 4.21, "c": 5.991}, "sites": [["Ti", "1a", 0, 0, 0], ["Ti", "1c", 0.5, 0.5, 0.5], ["Mn", "2g", 0, 0.5, 0.257], ["Fe", "2g", 0, 0.5, 0.7432], ["Ge", "1b", 0.5, 0.5, 0], ["Si", "1d", 0, 0, 0.5]], "relaxed_in": "r²SCAN", "starting_structure": "a calculated one from the Open Quantum Materials Database"}, "values": {"plasma_frequency_eV": 2.92, "rms_fermi_velocity_1e5_m_per_s": 2.78, "resistivity_times_mean_free_path_1e-16_ohm_m2": 17.4, "lowest_plasma_frequency_eV": 2.73, "highest_plasma_frequency_eV": 3.0, "resistivity_times_mean_free_path_along_best_axis_1e-16_ohm_m2": 16.9, "resistivity_times_mean_free_path_along_worst_axis_1e-16_ohm_m2": 18.6, "spin_polarisation_of_current_percent": 16}, "ground_state": {"method": "r²SCAN", "program": "dft", "energy_above_hull_meV_per_atom": 177, "magnetic_order": "ferrimagnetic", "kind_of_order_is_decided_in_this_method": false}, "notes_on_the_results": {"notes": ["The plasma frequency is 3.00 eV in the ab plane and 2.73 along c, with a root mean square of 2.92.", "The resistivity times λ is 16.9 × 10⁻¹⁶ Ω m² in the ab plane and 18.6 along c, with a harmonic mean of 17.4.", "The mean plasma frequency is 2.22 eV for the majority spin and 1.89 eV for the minority spin, which add in squares. In these sums the two spins have 0.20 and 0.35 states per eV and atom, with root-mean-square velocities of 3.49 and 2.28 × 10⁵ m/s. With one relaxation time, the current's spin polarisation is 16%, in favour of the majority spin.", "The remaining notes are on the crystal's structure and ground state.", "The magnetic order is undecided, since the lowest states are too close to rank with confidence."]}, "run_times": {"this_property": ["r²SCAN single point with band energies, 5 runs (8 atoms, 810 k-points, spin-polarised): from 17 s (bands at 75 k-points) to 33 s (bands at 320 k-points) on 16 vCPUs (AMD EPYC), summing to 2.1 min.", "BoltzTraP2, band interpolation and Boltzmann transport, 3 runs (8 atoms): from 5 s (14 bands, 75 irreducible k-points) to 7 s (14 bands, 450 irreducible k-points) on 4 vCPUs (Intel Xeon), summing to 17 s.", "Together these used 34 vCPU-minutes."]}}